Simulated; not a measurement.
{"formula": "Ba3Ru2OsO9", "space_group": "R-3m", "property": "electric field gradients and quadrupole couplings", "method": {"name": "r²SCAN", "program": "dft", "known_error": "These runs use the DFT code's usual PAW data, as the ground state did."}, "notes": ["The gradients are for atoms at rest. Vzz is the tensor's principal value of largest size. A coupling is the size of eQVzz/h, for the isotope's tabulated quadrupole moment Q (Stone, IAEA, INDC(NDS)-0833, 2021). A site's number counts its element's sites in the structure's order.", "Spin–orbit coupling is left out, which can move the gradients at and beside Os. In our tests it moved some heavy elements' by next to nothing, and Bi's in Bi₂Se₃ by over half.", "We haven't compared a gradient at Os with measurement, so the known error doesn't cover it.", "The gradients are those of the magnetic state, whose order, uneven filling of the orbitals or slight distortion can give a site a gradient or an asymmetry that the structure's symmetry forbids. Where it makes a site's atoms differ, the largest is given. An NQR line leaves out the hyperfine field of that order, which would split it.", "The remaining notes are on the crystal's structure and ground state.", "Without a U, r²SCAN can turn an insulating oxide or halide with moments into a metal.", "The magnetic orders were compared without spin–orbit coupling, which is strong on Ru and Os, and can change which is lowest.", "r²SCAN can give a metal moments that are too large, or that the real one lacks, and can choose the wrong order."], "caution": "Some of these results are doubtful; see the notes after them.", "values": {"sites": {"Ba1": {"Vzz_1e21_V_per_m2": 5.72, "asymmetry": 0.0, "isotope": "137Ba", "quadrupole_coupling_size_MHz": 32.6, "highest_NQR_line_MHz": 16.3}, "Ba2": {"Vzz_1e21_V_per_m2": 2.79, "asymmetry": 0.0, "isotope": "137Ba", "quadrupole_coupling_size_MHz": 15.9, "highest_NQR_line_MHz": 7.96}, "Ru": {"Vzz_1e21_V_per_m2": 1.75, "asymmetry": 0.0, "isotope": "101Ru", "quadrupole_coupling_size_MHz": 19.4, "highest_NQR_line_MHz": 5.82}, "Os": {"Vzz_1e21_V_per_m2": -2.42, "asymmetry": 0.0, "Vzz_axis": "along c", "isotope": "189Os", "quadrupole_coupling_size_MHz": 50.4, "highest_NQR_line_MHz": 25.2}, "O1": {"Vzz_1e21_V_per_m2": 9.54, "asymmetry": 0.21, "isotope": "17O", "quadrupole_coupling_size_MHz": 5.91, "highest_NQR_line_MHz": 1.76}, "O2": {"Vzz_1e21_V_per_m2": -5.53, "asymmetry": 0.2, "isotope": "17O", "quadrupole_coupling_size_MHz": 3.42, "highest_NQR_line_MHz": 1.02}}}, "structure": {"cell": {"a": 5.794, "c": 21.603}, "sites": [["Ba", "3a", 0, 0, 0], ["Ba", "6c", 0, 0, 0.2213], ["Ru", "6c", 0, 0, 0.3832], ["Os", "3b", 0, 0, 0.5], ["O", "9e", 0.5, 0, 0], ["O", "18h", 0.1563, 0.8437, 0.5558]], "relaxed_in": "r²SCAN", "starting_structure": "a calculated one, made by putting other elements into a structure from the Materials Project or the Crystallography Open Database and relaxing it with the learned potential PET-OMat"}, "ground_state": {"method": "r²SCAN", "program": "dft", "energy_above_hull_meV_per_atom": 11, "magnetic_order": "ferrimagnetic", "kind_of_order_is_decided_in_this_method": false}, "notes_on_the_results": {"notes": ["By Löwdin's projections in the DFT code, Os's d orbitals hold 5.89 electrons, and dxy + dx²−y² − (dxz + dyz)/2 − dz² is +0.06, with z along the axis of Vzz. These counts move charge from anions to cations, so they compare only between sites with like neighbours, and to about 0.03 electron. A positive imbalance makes Vzz more positive, but uneven p orbitals, which aren't counted, often outweigh it.", "At Ba1, Ba2, Ru, O1 and O2, a coarser mesh of k-points may change the gradient by up to a quarter, or by 0.04 × 10²¹ V/m² where it is small.", "The gradient at Os or Ru depends on how its open d shell is filled, which spin–orbit coupling, left out here, can change. In our tests on four salts of Fe with nearly degenerate d orbitals, the splittings were mostly 1.6 to 3 times too large.", "The remaining notes are on the crystal's structure and ground state.", "The Ru and Os ions lie on a symmetry axis and, by a rough count from the net moment, may have their d level partly filled, and no run started from a Jahn–Teller distortion that alternates from ion to ion. So r²SCAN could have missed a gap that needs such a distortion, or an order of the orbitals or charges.", "Spin–orbit coupling takes the ground state's density of states at the Fermi level from 0.19 to 0.36 per eV per atom."]}, "run_times": {"this_property": ["r²SCAN single point with electric field gradients (15 atoms, 1,323 k-points, spin-polarised): 38 s on 16 vCPUs (Intel Xeon).", "r²SCAN single point with electric field gradients on a coarser k-mesh as a check (15 atoms, 500 k-points, spin-polarised): 86 s on 4 vCPUs (Intel Xeon).", "r²SCAN single point (15 atoms, 784 k-points, spin-polarised): 47 s on 16 vCPUs (Intel Xeon).", "Together these used 28 vCPU-minutes."]}}